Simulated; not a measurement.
{"formula": "AlAs", "space_group": "F-43m", "property": "a calculation that gave no result", "of": {"calculation": "a search for hops corrected by DFT", "settings": {"ion": "Al", "by": "vacancy", "directions": 1}}, "method": {"name": "a search for hops corrected by DFT, for the crystal as relaxed in r²SCAN", "program": "UPET 0.3.1, and the DFT code"}, "notes": ["The remaining notes are on the crystal's structure and ground state.", "The gap in r²SCAN is typically 20 to 30% too narrow, by our tests."], "structure": {"cell": {"a": 5.678}, "sites": [["Al", "4a", 0, 0, 0], ["As", "4c", 0.25, 0.25, 0.25]], "relaxed_in": "r²SCAN", "starting_structure": "a measured one from the Crystallography Open Database"}, "ground_state": {"method": "r²SCAN", "program": "dft", "energy_above_hull_meV_per_atom": 0, "magnetic_order": "none"}, "notes_on_the_results": {"notes": ["No barrier is given for Al by vacancies, since DFT didn't settle the saddle in 10 steps from the learned potential's structure. The search ran in the learned potential PET-MAD, in a supercell of 54 atoms that repeats every 12.0 Å, with the crystal's lattice held. The vacancy is made by removing Al³⁺, against a uniform background charge. A real vacancy may take a lower charge than that. Energies are counted from the vacancy's lowest form, and the potential's values, in the same supercell, are in brackets. Those come from structures that the potential relaxed and DFT didn't. The hop calculated in r²SCAN is one of 4.02 Å along ⟨110⟩, with its saddle at 2.41 eV (1.18). DFT's steps broke off before they had settled the saddle at 2.41 eV, so that energy is only the last step's, and is no result. The potential's own energies, on structures that it relaxed and DFT didn't, give 1.18 eV in this supercell. Taken as they stand, DFT's give a path in all three directions at 2.41 eV. That figure comes from a run that broke down, so it is no result. In the supercell the potential has 1.18 eV for the saddle that limits its own easiest path, and on the same structures, with no atom moved, a second potential, PET-OMat, has 0.90 eV."]}, "run_times": {"this_calculation": ["The learned potential PET-MAD, relaxations and nudged elastic bands for a vacancy's hops (53 atoms, at least 1 path, minima and saddles relaxed again with 323 atoms): 99 s on 16 vCPUs (AMD EPYC).", "The learned potential PET-MAD, finite-difference Hessian to precondition DFT's steps, 2 runs (53 atoms): 46 to 47 s each on 4 vCPUs (AMD EPYC).", "r²SCAN single point, 14 runs (53 atoms, 1 k-point, charged cell): 18 to 49 s each on 4 vCPUs, summing to 5.7 min.", "Together these used 55 vCPU-minutes."]}}